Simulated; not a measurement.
{"formula": "Cs2MgSiS4", "space_group": "Fddd", "property": "band gap", "method": {"name": "HSE06, without phonons or spin–orbit coupling, but for the values that name the coupling", "program": "dft", "known_error": "In our tests on crystals other than halides to which it gave 4 to 6 eV, HSE06 missed 14 measured band gaps by 0.4 eV on average, nearly always too narrow, and 28 edges of absorption by as much, either way."}, "values": {"band_gap_eV": 4.32, "gap_type": "direct", "valence_top_at": "Γ", "conduction_bottom_at": "Γ", "least_direct_gap_eV": 4.32, "band_gap_with_spin_orbit_eV": 4.33}, "structure": {"origin_choice": 2, "cell": {"a": 5.876, "b": 13.541, "c": 24.576}, "sites": [["Cs", "16g", 0.125, 0.125, 0.3011], ["Mg", "8a", 0.125, 0.125, 0.125], ["Si", "8b", 0.125, 0.125, 0.625], ["S", "32h", 0.0903, 0.2843, 0.8256]], "relaxed_in": "r²SCAN+rVV10", "starting_structure": "a calculated one from the Alexandria database"}, "ground_state": {"method": "r²SCAN+rVV10", "program": "dft", "energy_above_hull_meV_per_atom": 27, "band_gap_eV": 3.76, "magnetic_order": "none"}, "notes_on_the_results": {"notes": ["The gap with spin–orbit coupling is HSE06's, plus the 0.01 eV that the coupling adds to the gap in r²SCAN on this structure."]}, "run_times": {"this_property": ["HSE06 single point with band energies (16 atoms, 15 k-points, bands at 5 k-points): 13 s on 16 vCPUs (Intel Xeon).", "r²SCAN single point, 2 runs (16 atoms): 13 s (20 k-points) and 20 s (80 k-points) on 4 vCPUs (Intel Xeon).", "r²SCAN single point with band energies (16 atoms, 20 k-points, bands at 63 k-points): 11 s on 16 vCPUs (Intel Xeon).", "r²SCAN single point with band energies (16 atoms, 20 k-points, bands at 5 k-points): 16 s on 4 vCPUs (Intel Xeon).", "r²SCAN+SOC single point with band energies (16 atoms, 20 k-points, with a search for the band edges over many further k-points): 31 s on 16 vCPUs (Intel Xeon).", "Together these used 18 vCPU-minutes.", "Of these, the runs added for a study of the band edges with spin–orbit coupling (methods run: r²SCAN, r²SCAN+SOC) used 14 vCPU-minutes.", "A calculation may also rest on runs that weren't added for it."]}}